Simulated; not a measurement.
{"formula": "Ca4Mg3H14", "space_group": "P-62m", "property": "effective masses", "method": {"name": "r²SCAN without spin–orbit coupling or phonons, as the bare bands' conductivity masses, averaged over each edge's carriers at 300 K", "program": "The DFT code and BoltzTraP2 26.3.1", "known_error": "In our tests against HSE06 with spin–orbit coupling, r²SCAN's mean masses were 8% off for the electrons of 12 semiconductors and 13% off for the holes of nine, which were mostly too light."}, "notes": ["A carrier's mass is the harmonic mean over directions.", "The distance to the next band is the least at one k-point, among the states within 0.1 eV of the edge.", "Coordinates of k are in the reciprocal axes of the conventional cell.", "The remaining notes are on the crystal's structure and ground state.", "The gap in r²SCAN is typically 20 to 30% too narrow, by our tests."], "structure": {"cell": {"a": 6.208, "c": 6.859}, "sites": [["Ca", "2c", "1/3", "2/3", 0], ["Ca", "2e", 0, 0, 0.2334], ["Mg", "3g", 0.4419, 0, 0.5], ["H", "2d", "1/3", "2/3", 0.5], ["H", "3f", 0.7372, 0, 0], ["H", "3g", 0.7691, 0, 0.5], ["H", "6i", 0.3883, 0, 0.2247]], "relaxed_in": "r²SCAN", "starting_structure": "a calculated one from the Materials Project"}, "values": {"electron_mass_mₑ": 1.1, "electron_masses_by_direction_mₑ": {"in the ab plane": 1.4, "along c": 0.72}, "electron_density_of_states_mass_mₑ": 3.0, "effective_density_of_conduction_states_at_300_K_per_cm3": 1.3e+20, "conduction_bottom_at": "near k = (0.36, 0.28, 0.5)", "distance_to_the_next_conduction_band_eV": 0.0, "hole_mass_mₑ": 1.3, "hole_masses_by_direction_mₑ": {"in the ab plane": 2.4, "along c": 0.69}, "hole_density_of_states_mass_mₑ": 1.6, "effective_density_of_valence_states_at_300_K_per_cm3": 5.1e+19, "valence_top_at": "Γ", "distance_to_the_next_valence_band_eV": 1.17}, "ground_state": {"method": "r²SCAN", "program": "dft", "energy_above_hull_meV_per_atom": 1, "magnetic_order": "none"}, "run_times": {"this_property": ["r²SCAN single point with band energies, 2 runs (21 atoms, 4×4×4 k-mesh): 9 s (bands at 1 k-point) and 19 s (bands at 32 k-points) on 4 vCPUs (AMD EPYC).", "r²SCAN single point with band energies, 4 runs (21 atoms, 4×4×4 k-mesh): from 10 s (bands at 168 k-points) to 20 s (bands at 320 k-points) on 16 vCPUs (AMD EPYC), summing to 56 s.", "BoltzTraP2, band interpolation and Boltzmann transport (21 atoms, 5 bands, 396 irreducible k-points): 6 s on 4 vCPUs (AMD EPYC).", "Together these used 17 vCPU-minutes."]}}